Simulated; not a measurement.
{"formula": "Cu2ZnSiTeSe3", "space_group": "Cm", "property": "surface energy and band edges", "of": {"face": "(1 1 -1)", "terminations": ["half a plane of Zn, with Se at 0.75 Å beneath it as cut", "half a plane of Zn, with Se at 0.63 Å beneath it as cut"]}, "method": {"name": "r²SCAN on a slab, with HSE06 for the band edges that are marked so", "program": "dft", "known_error": "In our tests on ten faces, ionisation energies were on average 0.4 eV off in HSE06 and 0.8 in r²SCAN, and up to 1.1 and 1.7 too low (MgO), and seven faces' affinities 0.3 and 0.4 eV off on average, and up to 0.9 and 1.2; the surface energy is untested."}, "notes": ["The cut leaves half of one plane on each side, and a face that ends in a whole plane can have very different values.", "The cut breaks 5.6 Cu–Se (2.40 to 2.41 Å), 4.2 Zn–Se (2.48 to 2.51 Å) and 1.4 Zn–Te (2.63 Å) bonds per nm², for the two new faces together.", "The slab's two sides differ, so its energy and stress are their means, and any pair of numbers is in the order of the terminations.", "The slab is bare and stoichiometric. A learned potential (PET-OMat) chose its cut and starting positions, from which r²SCAN relaxed it, with its middle held. A reconstruction may have been missed.", "The values leave out spin–orbit coupling.", "The remaining notes are on the crystal's structure and ground state.", "r²SCAN puts Cu's and Ag's filled d levels too high, so such a compound's gap is typically 0.6 to 1.1 eV too narrow, and can close."], "caution": "Some of these results are doubtful; see the notes after them.", "structure": {"cell": {"a": 8.013, "b": 7.932, "c": 6.888, "beta": 124.97}, "sites": [["Cu", "4b", 0, 0.2351, 0], ["Zn", "2a", 0.4957, 0, 0.4789], ["Si", "2a", 0.9779, 0, 0.4797], ["Te", "2a", 0.3614, 0, 0.7488], ["Se", "2a", 0.873, 0, 0.7303], ["Se", "4b", 0.3649, 0.264, 0.2343]], "relaxed_in": "r²SCAN", "starting_structure": "a calculated one from the Open Quantum Materials Database", "slab": {"atoms": 64, "thickness_A": 20.1, "surface_cell": {"a": 6.9, "b": 10.62, "gamma": 103.1}}}, "values": {"mean_surface_energy_J_per_m2": 0.44, "ionisation_energy_eV": [5.0, 4.81], "electron_affinity_eV": [4.33, 4.14], "ionisation_energy_hse06_eV": [5.51, 5.3], "electron_affinity_hse06_eV": [4.17, 3.96], "mean_tensile_surface_stress_averaged_over_directions_N_per_m": -0.4, "outer_atoms_move_out_from_slab_middle_A": [{"Zn": -1.88}, {"Zn": -1.38}]}, "ground_state": {"method": "r²SCAN", "program": "dft", "energy_above_hull_meV_per_atom": 30, "magnetic_order": "none"}, "notes_on_the_results": {"notes": ["Relaxing forms new Cu–Zn bonds of 2.53 Å.", "It moves Zn atoms by up to 2.0 Å, so the values are of a face that has rearranged, and may no longer end as it was cut."]}, "run_times": {"this_property": ["The learned potential PET-OMat, first guess at the structure, which DFT may not use (8 atoms): 9 s on 4 vCPUs (Intel Xeon).", "The learned potential PET-OMat, screening and relaxations of candidate slabs, 4 runs (at most 128 atoms): from 54 s (1 face) to 3.4 min (14 faces) on 16 vCPUs (AMD EPYC), summing to 6.6 min.", "r²SCAN single point, 20 runs: from 21 s (48 atoms, 6 k-points, cell with vacuum) to 4.6 min (64 atoms, 48 k-points, cell with vacuum) on 16 vCPUs, summing to 29 min.", "r²SCAN single point, 2 runs (8 atoms): 14 s (150 k-points) and 27 s (225 k-points) on 4 vCPUs (AMD EPYC).", "r²SCAN relaxation in a fixed cell, 4 runs (12 k-points, cell with vacuum): from 1.7 min (48 atoms, 6 steps) to 3.2 min (64 atoms, 8 steps) on 16 vCPUs (AMD EPYC), summing to 11 min.", "r²SCAN single point with band energies, 2 runs (64 atoms, 15 k-points, bands at 17 k-points, cell with vacuum): 2.9 to 3.0 min each on 16 vCPUs (AMD EPYC).", "r²SCAN single point with band energies, 2 runs (8 atoms, bands at 1 k-point): 9 s (75 k-points) and 15 s (5×5×5 k-mesh) on 4 vCPUs (AMD EPYC).", "HSE06 single point with band energies (8 atoms, 75 k-points, bands at 3 k-points): 43 s on 16 vCPUs (Intel Xeon).", "HSE06 single point, 2 runs (48 atoms, 6 k-points, cell with vacuum): 3.9 to 4.1 min each on 16 vCPUs (AMD EPYC).", "Together these used 16 vCPU-hours.", "These runs were for 5 cuts of its faces together."]}}